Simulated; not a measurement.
{"formula": "Y4RuAg3", "space_group": "P4/mmm", "property": "relaxed structure and formation energy", "method": {"name": "r²SCAN", "program": "dft", "known_error": "On alloys and other crystals with few anions or none in our tests, it missed measured formation enthalpies by 0.05 eV per atom and volumes by 1.5% on average. Its competing phases and elements may have used any of our builds. Put on one zero, their energies agreed within 0.13 meV per atom in nine of ten, but about one magnetic run in fifty ended in another state."}, "notes": ["A learned potential took the relaxation's first steps, and DFT finished it. No distortion of lower symmetry was looked for, except any that an order of spins or orbitals brings, so the crystal may be unstable against one.", "The hull is built from a list of measured and predicted phases of these elements, in the same method. Most of those were relaxed by a learned potential and then loosely by DFT, which in a few left the potential's cell as it was.", "In our tests the cohesive energies of 22 transition metals missed by 0.4 eV per atom on average, and a compound carries its elements' errors in proportion.", "The states at the Fermi level are averaged over about 0.1 eV.", "A label such as Y1 counts that element's sites, in the structure's order.", "The formation energy is relative to hcp Y (ferromagnetic in r²SCAN, unlike the real metal; the moments lower that metal by about 40 meV per Y atom), hcp Ru and fcc Ag.", "Our list of phases has no other structure of this formula, so none was compared."], "values": {"formation_energy_eV_per_atom": -0.345, "energy_above_hull_meV_per_atom": 14, "cohesive_energy_eV_per_atom": 4.27, "band_gap_eV": 0.0, "states_at_fermi_level_per_eV_per_atom": 0.67, "unenhanced_sommerfeld_coefficient_mJ_per_K2_per_mol_of_atoms": 1.57, "density_g_per_cm3": 7.14, "volume_Å3_per_atom": 22.68, "magnetic_order": "none", "dimensions_of_bonding": 3, "is_polar": false, "nearest_neighbours_Å": {"Y–Ru": 2.98, "Y–Ag": 3.11}, "neighbours": {"Y1": "4 Ru at 2.98 Å, 4 Ag at 3.16 Å and 5 Y (1 at 3.26 and 4 at 3.52 Å)", "Y2": "8 Ag (4 at 3.11 and 4 at 3.12 Å) and 4 Y at 3.52 Å", "Ru": "8 Y at 2.98 Å, 4 Ru at 3.52 Å and 2 Ag at 3.58 Å", "Ag1": "8 Y at 3.12 Å and 4 Ag at 3.52 Å", "Ag2": "8 Y (4 at 3.11 and 4 at 3.16 Å), 4 Ag at 3.52 Å and 1 Ru at 3.58 Å"}, "lowest_mixture_of_other_formulas": [{"formula": "YAg", "space_group": "Pm-3m", "share_of_atoms": 0.5, "formation_energy_eV_per_atom": -0.323, "structure_is_from": "the Materials Project"}, {"formula": "Y2RuAg", "space_group": "P4/mmm", "share_of_atoms": 0.5, "formation_energy_eV_per_atom": -0.395, "structure_is_from": "OQMD"}], "energy_above_that_mixture_meV_per_atom": 14}, "structure": {"cell": {"a": 3.521, "c": 14.636}, "sites": [["Y", "2g", 0, 0, 0.1115], ["Y", "2g", 0, 0, 0.3716], ["Ru", "1c", 0.5, 0.5, 0], ["Ag", "1d", 0.5, 0.5, 0.5], ["Ag", "2h", 0.5, 0.5, 0.2444]], "relaxed_in": "r²SCAN", "before_relaxation": {"source": "a calculated one from the Alexandria database", "space_group": "P4/mmm", "cell": {"a": 3.532, "c": 14.789}, "sites": [["Y", "2g", 0, 0, 0.1117], ["Y", "2g", 0, 0, 0.3717], ["Ru", "1c", 0.5, 0.5, 0], ["Ag", "1d", 0.5, 0.5, 0.5], ["Ag", "2h", 0.5, 0.5, 0.2449]]}}, "notes_on_the_results": {"notes": ["No lower state came from starting with parallel or opposed spins."]}, "run_times": {"relaxation_and_ground_state": ["The learned potential PET-MAD, first guess at the structure, which DFT may not use (8 atoms): 9 s on 4 vCPUs (AMD EPYC).", "r²SCAN single point, 12 runs: from 8 s (8 atoms, 196 k-points, light settings) to 24 s (16 atoms, 98 k-points, spin-polarised, light settings) on 4 vCPUs (AMD EPYC), summing to 3.0 min.", "r²SCAN single point (16 atoms, 128 k-points, spin-polarised, light settings): 17 s on 16 vCPUs (AMD EPYC).", "r²SCAN relaxation (8 atoms, 256 k-points, 4 steps): 21 s on 4 vCPUs (AMD EPYC).", "r²SCAN single point with band energies (8 atoms, 256 k-points, bands at 141 k-points): 8 s on 16 vCPUs (AMD EPYC).", "Together these used 21 vCPU-minutes."]}}